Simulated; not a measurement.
{"formula": "LaY15Sc4", "space_group": "P4/mmm", "property": "orbital make-up of the electronic states", "method": {"name": "r²SCAN, with Löwdin's projections of the states", "program": "our DFT code", "known_error": "In our tests on 61 crystals, our DFT code and VASP agreed within 0.05 eV on a centre and 1 point on a share nine times in ten, but another choice of orbitals often changes a share by 10 to 60% of itself, and typically moves a centre by 0.1 eV, or by 0.3 for an early metal's d and 0.7 for a metal's p."}, "notes": ["Our DFT code projects the states on free atoms' orbitals, made orthogonal by Löwdin's method, and our own script averages over energy, so counts and shares are approximate.", "A shell's centre is the mean energy of the middle 80% of its filled states, over all its element's atoms, and its marks are the means around their 10% and 90% points. Its count includes its share of the bonds, so a formally empty shell has one too.", "Energies are from the Fermi level, and states are counted down to −12 eV, or −17 for La 5d, Y 4d and Sc 3d. A shell may have gaps between its marks, so its centre is a mean and needn't be a level. Weight in a distant band can pull a mark far out, and the centre too.", "Densities of states are of both spins, and are converged to about 5%, except beside narrow peaks and in dips. Those at the Fermi level are averaged over about 0.1 eV, so beside a steep edge they take in its tail.", "The rest of the states lies in shells that aren't named, such as most elements' outer s, or in no orbital, as between the atoms. Most metals' empty p shells aren't projected on, so their neighbours' counts and shares take in part of that weight.", "The d shells of La, Y and Sc are wide enough to take in part of the neighbours' states, so their weight in the filled states and at the Fermi level can be too high.", "The f shell of La is empty in the free atom, so its count is mixed in from other states, and its weight in the filled states and at the Fermi level depends much on the projection.", "The remaining notes are on the crystal's structure and ground state.", "r²SCAN can give a metal moments that are too large, or that the real one lacks, and can choose the wrong order."], "structure": {"cell": {"a": 5.007, "c": 25.574}, "sites": [["La", "1a", 0, 0, 0], ["Y", "1c", 0.5, 0.5, 0], ["Y", "2e", 0, 0.5, 0.5], ["Y", "2h", 0.5, 0.5, 0.2049], ["Y", "2h", 0.5, 0.5, 0.4006], ["Y", "4i", 0, 0.5, 0.1052], ["Y", "4i", 0, 0.5, 0.3015], ["Sc", "2g", 0, 0, 0.2007], ["Sc", "2g", 0, 0, 0.4015]], "relaxed_in": "r²SCAN", "starting_structure": "a calculated one from the Alexandria database"}, "values": {"filled_shells": {"La 5d": {"electrons_per_atom": 2.6, "centre_eV": -1.09, "lower_mark_eV": -2.1, "upper_mark_eV": -0.3}, "La 4f": {"electrons_per_atom": 0.1, "centre_eV": -0.6, "lower_mark_eV": -1.4, "upper_mark_eV": -0.1}, "Y 4d": {"electrons_per_atom": 2.1, "centre_eV": -0.99, "lower_mark_eV": -2.1, "upper_mark_eV": -0.2}, "Sc 3d": {"electrons_per_atom": 1.6, "centre_eV": -0.83, "lower_mark_eV": -1.9, "upper_mark_eV": -0.2}}, "states_at_the_fermi_level_per_eV_per_atom": 0.92, "mean_states_per_eV_per_atom_in_ranges_from_the_fermi_level": {"−1.5 to 0 eV": 1.19, "−0.3 to 0 eV": 0.94, "0 to 0.3 eV": 0.95, "0 to 1.5 eV": 1.6}, "shares_at_the_fermi_level_percent": {"Y 4d": 64, "Sc 3d": 20, "La 5d": 4, "La 4f": 1, "the rest": 12}, "states_at_the_fermi_level_per_eV_per_atom_of_its_element": {"La 5d": 0.68, "La 4f": 0.1, "Y 4d": 0.79, "Sc 3d": 0.9}}, "ground_state": {"method": "r²SCAN", "program": "our DFT code", "energy_above_hull_meV_per_atom": 70, "magnetic_order": "antiferromagnetic"}, "notes_on_the_results": {"notes": ["Within 1.5 eV of the Fermi level the density of states, per eV and atom and averaged over about 0.1 eV, is highest (2.02) at +1.20 eV. Within 1.5 eV of the Fermi level it is lowest (0.91) at −0.05 eV."]}, "run_times": {"this_property": ["Our DFT code, r²SCAN single point with density of states, with its SCF unconverged (40 atoms, 75 k-points, 300-point k-mesh for the density of states, spin-polarised): 15 min on 16 vCPUs (Intel Xeon).", "Our DFT code, r²SCAN single point with density of states (40 atoms, 75 k-points, 300-point k-mesh for the density of states, spin-polarised): 9.4 min on 32 vCPUs (AMD EPYC).", "Together these used 8.9 vCPU-hours."]}}